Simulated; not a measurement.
{"formula": "ZnBe2S3", "space_group": "Fdd2", "property": "point defect", "of": {"defect": "interstitial H"}, "method": {"name": "HSE06 supercell at one k-point, with the atoms held where r²SCAN left them after a search in PBEsol, and corrected for its size", "program": "VASP 6.6.1, with our DFT code for the band gap and the permittivities, and pydefect 0.10.1 for the correction", "known_error": "Hydrogen's levels were 0.09 eV from measured ones on average in eight semiconductors, though in wide gaps it came out deep where a shallow state is also seen."}, "notes": ["Charges from +1 to −1 were calculated, in a supercell of 72 atoms whose images lie 10.0 Å apart. There, at one mean-value k-point, away from Γ, VASP relaxed eleven defect structures with PBEsol, and then, with r²SCAN, the best at each charge that the defect held. A relaxation stops, often at its first step in the second functional, once it is predicted to gain under 4 meV more in the first or 8 meV in the second, and that gain is counted. One that runs out of steps may have up to 50 meV left. The size correction (after Kumagai and Oba) uses a static permittivity of 7.7 to 7.8 by axis.", "Only its likeliest places were calculated, so a lower one may have been missed. Only the nearest neighbours are listed, so longer bonds may be left out.", "The remaining notes are on the crystal's structure and ground state.", "The gap in r²SCAN is typically 20 to 30% too narrow, by our tests."], "caution": "Some of these results are doubtful; see the notes after them.", "values": {"host_band_gap_eV": 4.1, "stable_charges": [1, -1], "transition_levels": [{"charges": "+1/-1", "above_valence_band_eV": 2.29, "below_conduction_band_eV": 1.81}]}, "structure": {"cell": {"a": 7.148, "b": 21.424, "c": 10.031}, "sites": [["Zn", "16b", 0.0017, 0.1696, 0], ["Be", "8a", 0, 0, 0.0005], ["Be", "8a", 0, 0, 0.4999], ["Be", "16b", 0.0009, 0.1656, 0.4991], ["S", "16b", 0.0018, 0.2576, 0.1332], ["S", "16b", 0.0161, 0.4212, 0.6233], ["S", "16b", 0.0162, 0.0825, 0.6174]], "relaxed_in": "r²SCAN", "starting_structure": "a calculated one from the Alexandria database"}, "ground_state": {"method": "r²SCAN", "program": "our DFT code", "energy_above_hull_meV_per_atom": 19, "magnetic_order": "none"}, "notes_on_the_results": {"notes": ["VASP then ran HSE06 on three of the defect's structures and on the perfect cell, with the atoms held. Those are the states that were stable in r²SCAN or might become so, and the hybrid hasn't tested any other charge. The valence-band top is the perfect cell's highest level, moved by r²SCAN's step from its k-point to the true top, and the gap of 4.1 eV is HSE06's by our DFT code.", "As the Fermi level rises through the gap, the defect's charge goes from +1 to −1. (+1/−1) lies 2.29 eV above the valence-band top and 1.81 eV below the conduction-band bottom. It takes more than one electron at once (negative U), and there the charge 0 lies 0.56 eV higher.", "Counting from the valence-band top, the study from r²SCAN's energies, in the same gap, has (+1/−1) at 2.28 eV.", "At a charge of +1, it has 1 S at 1.36 Å, and one Be atom has moved 0.7 Å away from it. At a charge of −1, it has 1 Be at 1.42 Å and 1 Zn at 1.84 Å.", "HSE06 often makes so wide a gap too narrow, by a few tenths of an eV or, in the widest, by over 2 eV, so levels may lie further from one edge or both than is given, and one just inside the true gap may be missed."]}, "run_times": {"this_property": ["Our DFT code, r²SCAN single point (24 atoms, 32 k-points): 13 s on 4 vCPUs (Intel Xeon).", "Our DFT code, HSE06 single point with band energies (24 atoms, 15 k-points, bands at 1 k-point): 45 s on 16 vCPUs (AMD EPYC).", "Our DFT code, r²SCAN single point with band energies (24 atoms, 63 k-points, bands at 4 k-points): 18 s on 4 vCPUs (Intel Xeon).", "Our DFT code, r²SCAN DFPT Γ-point phonons, permittivity and Born charges with their ground state (24 atoms, 32 k-points, further k-points of its own for the field's response): 78 s on 16 vCPUs (AMD EPYC).", "pydefect, finite-size charge corrections, 13 runs: 2 to 4 s each on 4 vCPUs (AMD EPYC), summing to 32 s.", "Its runs, timed or not, include those on the perfect crystal, and the semilocal search for the defect's structures."]}}